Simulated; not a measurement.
{"formula": "Ag2In2SeS3", "space_group": "C2", "property": "surface energy and band edges", "of": {"face": "(1 1 0)", "terminations": ["S, with In at 0.58 Å beneath it as cut", "Ag, with S at 0.78 Å beneath it as cut"]}, "method": {"name": "r²SCAN+rVV10 on a slab, with HSE06 for the band edges that are marked so", "program": "dft", "known_error": "In our tests on ten faces, ionisation energies were on average 0.4 eV off in HSE06 and 0.8 in r²SCAN, and up to 1.1 and 1.7 too low (MgO), and seven faces' affinities 0.3 and 0.4 eV off on average, and up to 0.9 and 1.2; the surface energy is untested."}, "notes": ["The cut breaks 7.8 Ag–S (2.54 to 2.55 Å) and 2.6 In–S (2.48 Å) bonds per nm², for the two new faces together.", "The slab's two sides differ, so its energy and stress are their means, and any pair of numbers is in the order of the terminations.", "The slab is bare and stoichiometric. A learned potential (PET-OMat) chose its cut and starting positions, from which r²SCAN+rVV10 relaxed it, with its middle held. A reconstruction may have been missed.", "The remaining notes are on the crystal's structure and ground state.", "r²SCAN+rVV10 puts Cu's and Ag's filled d levels too high, so such a compound's gap is typically 0.6 to 1.1 eV too narrow, and can close."], "caution": "Some of these results are doubtful; see the notes after them.", "values": {"mean_surface_energy_J_per_m2": 0.54, "ionisation_energy_eV": [5.99, 5.64], "electron_affinity_eV": [5.3, 4.94], "ionisation_energy_hse06_eV": [6.42, 6.01], "electron_affinity_hse06_eV": [5.07, 4.67], "mean_tensile_surface_stress_averaged_over_directions_N_per_m": -0.1, "outer_atoms_move_out_from_slab_middle_A": [{"S": -0.09}, {"Ag": -0.95}]}, "structure": {"cell": {"a": 12.827, "b": 5.879, "c": 5.974, "beta": 117.4}, "sites": [["Ag", "4c", 0.1346, 0, 0.8647], ["In", "4c", 0.1251, 0.4866, 0.377], ["Se", "2a", 0, 0.7459, 0], ["S", "2b", 0, 0.2502, 0.5], ["S", "4c", 0.2479, 0.2338, 0.2631]], "relaxed_in": "r²SCAN+rVV10", "starting_structure": "a calculated one from the Open Quantum Materials Database", "slab": {"atoms": 32, "thickness_A": 20.9, "surface_cell": {"a": 5.97, "b": 7.05, "gamma": 114.7}}}, "ground_state": {"method": "r²SCAN+rVV10", "program": "dft", "energy_above_hull_meV_per_atom": 7, "magnetic_order": "none"}, "notes_on_the_results": {"notes": ["Relaxing moves Ag atoms by up to 1.1 Å, so the values are of a face that has rearranged, and may no longer end as it was cut.", "Another cut of this face gives 0.52 J/m², as the mean of its two sides."]}, "run_times": {"this_property": ["The learned potential PET-OMat, first guess at the structure, which DFT may not use (8 atoms): 12 s on 4 vCPUs (AMD EPYC).", "The learned potential PET-OMat, screening and relaxations of candidate slabs, 3 runs (at most 128 atoms): from 39 s (1 face) to 5.3 min (15 faces) on 16 vCPUs (AMD EPYC), summing to 6.9 min.", "r²SCAN+rVV10 single point, 16 runs (cell with vacuum): from 11 s (24 atoms, 9 k-points) to 40 s (32 atoms, 20 k-points) on 16 vCPUs, summing to 7.1 min.", "r²SCAN+rVV10 single point, 3 runs (8 atoms, 140 k-points): 16 to 18 s each on 4 vCPUs (AMD EPYC), summing to 52 s.", "r²SCAN+rVV10 relaxation in a fixed cell, 8 runs (16 k-points, cell with vacuum): from 26 s (24 atoms, 5 steps) to 63 s (32 atoms, 5 steps) on 16 vCPUs (AMD EPYC), summing to 5.7 min.", "r²SCAN+rVV10 single point with band energies, 4 runs (32 atoms, 20 k-points, bands at 29 k-points, cell with vacuum): 82 to 94 s each on 16 vCPUs, summing to 5.8 min.", "r²SCAN+rVV10 single point with band energies, 2 runs (8 atoms, bands at 1 k-point): 17 s (75 k-points) and 23 s (5×5×5 k-mesh) on 4 vCPUs (AMD EPYC).", "HSE06 single point with band energies (8 atoms, 75 k-points, bands at 1 k-point): 23 s on 16 vCPUs (AMD EPYC).", "HSE06 single point, 4 runs (24 atoms, 9 k-points, cell with vacuum): 6.0 to 6.9 min each on 16 vCPUs (AMD EPYC), summing to 26 min.", "Together these used 14 vCPU-hours.", "These runs were for 4 cuts of its faces together."]}}